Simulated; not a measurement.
{"formula": "CdC5ONH5Cl2", "space_group": "C2/c", "property": "spin–orbit splittings at the band edges", "method": {"name": "r²SCAN with spin–orbit coupling", "program": "dft", "known_error": "In our tests on 11 semiconductors with no atom heavier than tellurium, r²SCAN's split-off energies were typically 5% under the measured ones (in Carrier and Wei, arXiv:cond-mat/0403409), while its gaps are usually too narrow, and its spin splittings have had only one test against measurement (Sakano et al., arXiv:1205.3005)."}, "notes": ["The bands, and so the gap, were made self-consistent with spin–orbit coupling, with no atom moved.", "The crystal has an inversion, which with time reversal keeps every level twofold, so no band's spins are split.", "Coordinates of k are in the reciprocal axes of the conventional cell.", "The remaining notes are on the crystal's structure and ground state.", "The gap in r²SCAN+rVV10 is typically 20 to 30% too narrow, by our tests."], "structure": {"cell": {"a": 9.147, "b": 15.418, "c": 6.68, "beta": 127.26}, "sites": [["N", "4e", 0, 0.3679, 0.25], ["H", "4e", 0, 0.4339, 0.25], ["H", "8f", 0.0885, 0.2031, 0.6323], ["H", "8f", 0.0882, 0.3651, 0.6174], ["Cd", "4a", 0, 0, 0], ["C", "4e", 0, 0.1887, 0.25], ["C", "8f", 0.0478, 0.2367, 0.4633], ["C", "8f", 0.0486, 0.3252, 0.4585], ["O", "4e", 0, 0.105, 0.25], ["Cl", "8f", 0.2453, 0.0612, 0.9562]], "relaxed_in": "r²SCAN+rVV10", "starting_structure": "a measured one from the Crystallography Open Database"}, "values": {"r²SCAN_gap_without_the_coupling_eV": 3.77, "r²SCAN_gap_with_the_coupling_eV": 3.77, "valence_top_at": "zone-boundary point k = (0, 1, 0)", "conduction_bottom_at": "near k = (0.56, 0.02, −0.54)", "valence_spin_splitting_meV": 0, "valence_spin_splitting_coefficient_α_eV_Å": 0, "conduction_spin_splitting_meV": 0, "conduction_spin_splitting_coefficient_α_eV_Å": 0}, "ground_state": {"method": "r²SCAN+rVV10", "program": "dft", "energy_above_hull_meV_per_atom": 171, "magnetic_order": "none"}, "notes_on_the_results": {"notes": ["Without the coupling, neither edge is a threefold level that lies clear of the other bands, so no split-off energy is given."]}, "run_times": {"this_property": ["r²SCAN single point (30 atoms, 36 k-points): 16 s on 4 vCPUs (AMD EPYC).", "r²SCAN single point (30 atoms, 120 k-points): 14 s on 16 vCPUs (AMD EPYC).", "r²SCAN single point with band energies, 2 runs (30 atoms, 36 k-points): 11 s (bands at 31 k-points) and 15 s (bands at 64 k-points) on 16 vCPUs (AMD EPYC).", "r²SCAN+SOC single point with band energies (30 atoms, 36 k-points, with a search for the band edges over many further k-points): 18 s on 16 vCPUs (AMD EPYC).", "Together these used 17 vCPU-minutes."]}}